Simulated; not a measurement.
{"formula": "CaEuCl4", "space_group": "Cmmm", "property": "refractive index and optical absorption", "method": {"name": "r²SCAN+rVV10 by independent particles, moved to HSE06's gap, without excitons, local fields, phonons or spin–orbit coupling", "program": "dft", "known_error": "We have no test on magnets, and in our tests on 54 other crystals with direct gaps over 1.2 eV, it missed the refractive index measured below the gap by 3% on average."}, "notes": ["The onsets share the error of HSE06's gap. In our tests on three rock-salt chalcogenides of divalent europium, HSE06's gap was 1 to 1.5 eV narrower than the measured one, and we have no test on its other compounds.", "The remaining notes are on the crystal's structure and ground state.", "r²SCAN can make the volume of a compound of divalent Eu 5% too small.", "r²SCAN puts europium's filled 4f states too high, so the real gap may be much wider than r²SCAN's.", "r²SCAN+rVV10 can choose the wrong magnetic order, or give one to a crystal that really has none."], "caution": "Some of these results are doubtful; see the notes after them.", "values": {"refractive_index_at_long_wavelengths": 1.65, "electronic_permittivity": 2.71, "refractive_index_at_589_nm": 1.67, "refractive_index_at_589_nm_by_polarisation": {"along a": 1.66, "along b": 1.65, "along c": 1.71}, "birefringence_at_long_wavelengths": 0.043, "birefringence_at_589_nm": 0.052, "abbe_number": 31, "onset_of_direct_absorption_at_1_per_μm_eV": 3.62, "onset_above_band_gap_eV": 0.04, "onset_of_direct_absorption_at_10_per_μm_eV": 4.38, "direct_absorption_at_589_nm_per_μm": 0, "efficiency_of_an_ideal_solar_cell_0.5_μm_thick_by_direct_absorption_percent": 0.8}, "structure": {"cell": {"a": 9.203, "b": 9.205, "c": 4.252}, "sites": [["Ca", "2a", 0, 0, 0], ["Eu", "2c", 0.5, 0, 0.5], ["Cl", "4g", 0.2951, 0, 0], ["Cl", "4j", 0, 0.1901, 0.5]], "relaxed_in": "r²SCAN+rVV10", "starting_structure": "a calculated one from the Open Quantum Materials Database"}, "ground_state": {"method": "r²SCAN+rVV10", "program": "dft", "energy_above_hull_meV_per_atom": 58, "magnetic_order": "ferromagnetic", "kind_of_order_is_decided_in_this_method": false}, "notes_on_the_results": {"notes": ["Every transition is moved up by 2.24 eV, which makes the least direct gap 3.58 eV, as in HSE06. That is also its band gap.", "The transition across r²SCAN+rVV10's least direct gap, at Γ, is weak: its Kane energy 2|p|²/m is 0.19 eV, as a mean over polarisations (0.08 along a, 0.01 along b and 0.49 along c). That is summed over the 3 transitions within about 0.03 eV of the lowest. No transition at that point up to 3.0 eV higher has a mean Kane energy of 1 eV.", "Some polarisation reaches 1 per μm at 3.58 eV, and at 4.00 eV all of them do, a spread of 0.42 eV. By axis, it is first reached at 3.70 eV along a, 4.00 eV along b and 3.58 eV along c.", "Up to 11 eV, the mean ε₂, smoothed by 0.1 eV, has peaks of 0.74 at 4.5 eV and 4.1 at 10.0 eV.", "The shift exceeds the gap that it corrects, so the strength of the absorption near the edge is uncertain. Where that absorption is strong, the index is uncertain too, even at long wavelengths. In a magnet one shift for all transitions is crude, and those within an ion's own shell, which colour many such crystals, are missing. r²SCAN+rVV10 misplaces the f levels of Eu, so the transitions from or to them are unreliable.", "The remaining notes are on the crystal's structure and ground state.", "The magnetic order is undecided, since the lowest states are too close to rank with confidence.", "The gap depends on the order: in r²SCAN+rVV10 and on the same k-points, another state, with opposed spins and no net moment, has a gap that is 0.08 eV wider."]}, "run_times": {"this_property": ["HSE06 single point with band energies (6 atoms, 54 k-points, bands at 8 k-points, spin-polarised): 39 s on 16 vCPUs (Intel Xeon).", "r²SCAN+rVV10 single point with independent-particle optics (6 atoms, 256 k-points, 128-point k-mesh for the optics, 81 bands, k·p interpolation between the k-points, spin-polarised): 2.6 min on 4 vCPUs (Intel Xeon).", "r²SCAN+rVV10 single point with independent-particle optics (6 atoms, 256 k-points, 1 k-point for the optics, 28 empty bands, spin-polarised): 95 s on 4 vCPUs (Intel Xeon).", "Together these used 27 vCPU-minutes."]}}